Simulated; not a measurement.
{"material": "amorphous Al₀.₉Si₀.₁O₁.₁₃N₀.₂₈ on GaN", "family": "amorphous insulators on GaN and silicon carbide", "design": {"channel": "GaN", "host": "Al", "guest": "Si", "share": 0.1, "nitrogen": 0.2}, "what": "one periodic stack of amorphous Al₀.₉Si₀.₁O₁.₁₃N₀.₂₈ and GaN(0001), with two interfaces", "formula": "Al52Ga120H18N138O72Si6", "method": "Quenched from the melt with the learned potential PET-MAD, and partly relaxed in r²SCAN with the channel's inner planes held. The barriers use this stack's line-up, HSE06 edges for the channel, and dielectric-dependent PBE0 edges for the vibrating glass. The channel is two mirrored halves, whose backs are capped with hydrogen and face each other across a gap.", "check_against_measurements": {"summary": "Barriers for holes were compared with 18 photoemission values from three groups, mostly of simple oxides on GaN. A change of insulator within one group's values was 0.63 eV off, against 1.03 eV for predicting no change, but among the metal oxides alone it was hardly better than predicting no change. Barriers for electrons failed the same check (1.6 eV off, no better than no change), and oxynitrides, the interface's own dipole and the other properties are unchecked.", "properties": {"barrier for holes": {"bar": "missed, with an error in a change of 0.63 eV, where 0.5 was allowed and predicting no change gives 1.03", "least_change_taken_as_resolved": "0.65 eV"}}, "failed": {"barrier for electrons": "an error in a change of 1.63 eV, against a bar of 0.50 and 1.60 for predicting no change"}}, "known_limit": "Against 12 measured cases on GaN and SiC, ten of this method's conduction edges were within about 0.8 eV, as often high as low. MgO's was about 3 eV too low, and that of an oxide of Al and Ti 1.5 eV too high. So a change in the barrier for electrons between insulators was no better than predicting none.", "caveats": ["By our own rule, a cell is partly crystallised if its cations' strongest Bragg peak is over half a perfect crystal's. Glassy ones have 0.15 to 0.4 of it, and some lie between.", "The hybrid's gaps of these glasses can miss those of real films by about 2 eV either way. Silica's is 9.9 eV against a measured 8.9 (Afanas'ev and Stesmans, 2000), and MgO's barriers on GaN are 2.3 eV for holes and 0.1 for electrons, against a measured 1.2 and 2.8 (Supardan and colleagues, 2019)."], "against_photoemission": "This very pair wasn't compared. In the check's Al₂O₃ on GaN, the insulator's conduction edge over the channel's valence edge is 0.13 eV above the median of 3 series of measurements (whose values span 0.8 eV), and the barrier for holes is within 0.1 eV of the median of 2 series of measurements (whose values span 0.8 eV). Nitrogen moves the valence edge, and this design may miss by another amount.", "quench_ps": 13.8, "partly_crystallised": false, "strongest_bragg_peak_of_the_cations": 0.277, "barriers_ev": {"electrons": 2.449, "holes": 0.479}, "r2scan_gap_at_one_k_point_ev": 0.927, "largest_force_left_ev_angstrom": 0.051, "structure_from_learned_potential": {"lattice_angstrom": [[9.567, 5.524, 0.0], [-9.567, 5.524, 0.0], [0.0, 0.0, 47.693]], "sites_fractional": [["Ga", 0.994, 0.4965, 0.591], ["Ga", 0.1698, 0.8357, 0.5894], ["Ga", 0.9963, 0.9987, 0.5899], ["Ga", 0.1571, 0.3292, 0.5857], ["Ga", 0.3292, 0.6638, 0.5892], ["Ga", 0.3338, 0.1615, 0.5881], ["Ga", 0.487, 0.4925, 0.5943], ["Ga", 0.6633, 0.8293, 0.5885], ["Ga", 0.4953, 0.9949, 0.5838], ["Ga", 0.6625, 0.3333, 0.5833], ["Ga", 0.8328, 0.6674, 0.5874], ["Ga", 0.8265, 0.1616, 0.5845], ["N", 0.1609, 0.6627, 0.5764], ["N", 0.3309, 0.9979, 0.5724], ["N", 0.1652, 0.1631, 0.5759], ["N", 0.3289, 0.4959, 0.5755], ["N", 0.4964, 0.8272, 0.5738], ["N", 0.4964, 0.3358, 0.5759], ["N", 0.6587, 0.6576, 0.5768], ["N", 0.8308, 0.9959, 0.5739], ["N", 0.6616, 0.167, 0.573], ["N", 0.8306, 0.4997, 0.5748], ["N", 0.0008, 0.8344, 0.5755], ["N", 0.9923, 0.3323, 0.5737], ["Ga", 0.1662, 0.6663, 0.5349], ["Ga", 0.3321, 0.9994, 0.5327], ["Ga", 0.1661, 0.1653, 0.5342], ["Ga", 0.3341, 0.5002, 0.5345], ["Ga", 0.4996, 0.8314, 0.5334], ["Ga", 0.4982, 0.3346, 0.534], ["Ga", 0.6646, 0.6645, 0.535], ["Ga", 0.8333, 0.9984, 0.5335], ["Ga", 0.6661, 0.1665, 0.5321], ["Ga", 0.8348, 0.5012, 0.5334], ["Ga", 0.0011, 0.8343, 0.5344], ["Ga", 0.9995, 0.3344, 0.5333], ["N", 0.0, 0.5, 0.5204], ["N", 0.1667, 0.8333, 0.5204], ["N", 0.0, 0.0, 0.5204], ["N", 0.1667, 0.3333, 0.5204], ["N", 0.3333, 0.6667, 0.5204], ["N", 0.3333, 0.1667, 0.5204], ["N", 0.5, 0.5, 0.5204], ["N", 0.6667, 0.8333, 0.5204], ["N", 0.5, 0.0, 0.5204], ["N", 0.6667, 0.3333, 0.5204], ["N", 0.8333, 0.6667, 0.5204], ["N", 0.8333, 0.1667, 0.5204], ["Ga", 0.0, 0.5, 0.4794], ["Ga", 0.1667, 0.8333, 0.4794], ["Ga", 0.0, 0.0, 0.4794], ["Ga", 0.1667, 0.3333, 0.4794], ["Ga", 0.3333, 0.6667, 0.4794], ["Ga", 0.3333, 0.1667, 0.4794], ["Ga", 0.5, 0.5, 0.4794], ["Ga", 0.6667, 0.8333, 0.4794], ["Ga", 0.5, 0.0, 0.4794], ["Ga", 0.6667, 0.3333, 0.4794], ["Ga", 0.8333, 0.6667, 0.4794], ["Ga", 0.8333, 0.1667, 0.4794], ["N", 0.1667, 0.6667, 0.466], ["N", 0.3333, 1.0, 0.466], ["N", 0.1667, 0.1667, 0.466], ["N", 0.3333, 0.5, 0.466], ["N", 0.5, 0.8333, 0.466], ["N", 0.5, 0.3333, 0.466], ["N", 0.6667, 0.6667, 0.466], ["N", 0.8333, 1.0, 0.466], ["N", 0.6667, 0.1667, 0.466], ["N", 0.8333, 0.5, 0.466], ["N", 0.0, 0.8333, 0.466], ["N", 1.0, 0.3333, 0.466], ["Ga", 0.1667, 0.6667, 0.4249], ["Ga", 0.3333, 1.0, 0.4249], ["Ga", 0.1667, 0.1667, 0.4249], ["Ga", 0.3333, 0.5, 0.4249], ["Ga", 0.5, 0.8333, 0.4249], ["Ga", 0.5, 0.3333, 0.4249], ["Ga", 0.6667, 0.6667, 0.4249], ["Ga", 0.8333, 1.0, 0.4249], ["Ga", 0.6667, 0.1667, 0.4249], ["Ga", 0.8333, 0.5, 0.4249], ["Ga", 0.0, 0.8333, 0.4249], ["Ga", 1.0, 0.3333, 0.4249], ["N", 0.0, 0.5, 0.4115], ["N", 0.1667, 0.8333, 0.4115], ["N", 0.0, 0.0, 0.4115], ["N", 0.1667, 0.3333, 0.4115], ["N", 0.3333, 0.6667, 0.4115], ["N", 0.3333, 0.1667, 0.4115], ["N", 0.5, 0.5, 0.4115], ["N", 0.6667, 0.8333, 0.4115], ["N", 0.5, 0.0, 0.4115], ["N", 0.6667, 0.3333, 0.4115], ["N", 0.8333, 0.6667, 0.4115], ["N", 0.8333, 0.1667, 0.4115], ["Ga", 0.0, 0.5, 0.3705], ["Ga", 0.1667, 0.8333, 0.3705], ["Ga", 0.0, 0.0, 0.3705], ["Ga", 0.1667, 0.3333, 0.3705], ["Ga", 0.3333, 0.6667, 0.3705], ["Ga", 0.3333, 0.1667, 0.3705], ["Ga", 0.5, 0.5, 0.3705], ["Ga", 0.6667, 0.8333, 0.3705], ["Ga", 0.5, 0.0, 0.3705], ["Ga", 0.6667, 0.3333, 0.3705], ["Ga", 0.8333, 0.6667, 0.3705], ["Ga", 0.8333, 0.1667, 0.3705], ["N", 0.1667, 0.6667, 0.3571], ["N", 0.3333, 1.0, 0.3571], ["N", 0.1667, 0.1667, 0.3571], ["N", 0.3333, 0.5, 0.3571], ["N", 0.5, 0.8333, 0.3571], ["N", 0.5, 0.3333, 0.3571], ["N", 0.6667, 0.6667, 0.3571], ["N", 0.8333, 1.0, 0.3571], ["N", 0.6667, 0.1667, 0.3571], ["N", 0.8333, 0.5, 0.3571], ["N", 0.0, 0.8333, 0.3571], ["N", 1.0, 0.3333, 0.3571], ["H", 0.3333, 1.0, 0.3357], ["H", 0.1667, 0.1667, 0.3357], ["H", 0.3333, 0.5, 0.3357], ["H", 0.5, 0.8333, 0.3357], ["H", 0.6667, 0.6667, 0.3357], ["H", 0.6667, 0.1667, 0.3357], ["H", 0.8333, 0.5, 0.3357], ["H", 0.0, 0.8333, 0.3357], ["H", 1.0, 0.3333, 0.3357], ["Ga", 0.0081, 0.5053, 0.9968], ["Ga", 0.1778, 0.8344, 0.9966], ["Ga", 0.0151, 0.0129, 0.0007], ["Ga", 0.1773, 0.3408, 1.0], ["Ga", 0.3547, 0.6765, 0.0003], ["Ga", 0.3455, 0.1764, 0.0028], ["Ga", 0.5033, 0.5271, 0.0001], ["Ga", 0.6829, 0.8492, 0.0018], ["Ga", 0.507, 0.0002, 0.9993], ["Ga", 0.6649, 0.3355, 0.9994], ["Ga", 0.8439, 0.6735, 0.0065], ["Ga", 0.8437, 0.1787, 0.9988], ["N", 0.1779, 0.6688, 0.012], ["N", 0.3395, 0.0035, 0.0126], ["N", 0.1778, 0.1755, 0.0145], ["N", 0.3353, 0.5031, 0.0158], ["N", 0.5142, 0.8417, 0.0158], ["N", 0.5098, 0.3535, 0.0127], ["N", 0.6786, 0.678, 0.0134], ["N", 0.8495, 0.015, 0.0142], ["N", 0.6723, 0.1729, 0.0127], ["N", 0.8384, 0.5027, 0.0121], ["N", 0.011, 0.8416, 0.0124], ["N", 0.0097, 0.3421, 0.0133], ["Ga", 0.1682, 0.6663, 0.0532], ["Ga", 0.3341, 0.9992, 0.0538], ["Ga", 0.168, 0.1686, 0.055], ["Ga", 0.3327, 0.4999, 0.0555], ["Ga", 0.5009, 0.8342, 0.0554], ["Ga", 0.5018, 0.3366, 0.0543], ["Ga", 0.6664, 0.6676, 0.0554], ["Ga", 0.8357, 0.0029, 0.0546], ["Ga", 0.6672, 0.1663, 0.0538], ["Ga", 0.8343, 0.4981, 0.0545], ["Ga", 0.004, 0.8368, 0.0547], ["Ga", 0.0014, 0.3345, 0.0539], ["N", 0.0, 0.5, 0.0679], ["N", 0.1667, 0.8333, 0.0679], ["N", 0.0, 0.0, 0.0679], ["N", 0.1667, 0.3333, 0.0679], ["N", 0.3333, 0.6667, 0.0679], ["N", 0.3333, 0.1667, 0.0679], ["N", 0.5, 0.5, 0.0679], ["N", 0.6667, 0.8333, 0.0679], ["N", 0.5, 0.0, 0.0679], ["N", 0.6667, 0.3333, 0.0679], ["N", 0.8333, 0.6667, 0.0679], ["N", 0.8333, 0.1667, 0.0679], ["Ga", 0.0, 0.5, 0.1089], ["Ga", 0.1667, 0.8333, 0.1089], ["Ga", 0.0, 0.0, 0.1089], ["Ga", 0.1667, 0.3333, 0.1089], ["Ga", 0.3333, 0.6667, 0.1089], ["Ga", 0.3333, 0.1667, 0.1089], ["Ga", 0.5, 0.5, 0.1089], ["Ga", 0.6667, 0.8333, 0.1089], ["Ga", 0.5, 0.0, 0.1089], ["Ga", 0.6667, 0.3333, 0.1089], ["Ga", 0.8333, 0.6667, 0.1089], ["Ga", 0.8333, 0.1667, 0.1089], ["N", 0.1667, 0.6667, 0.1223], ["N", 0.3333, 1.0, 0.1223], ["N", 0.1667, 0.1667, 0.1223], ["N", 0.3333, 0.5, 0.1223], ["N", 0.5, 0.8333, 0.1223], ["N", 0.5, 0.3333, 0.1223], ["N", 0.6667, 0.6667, 0.1223], ["N", 0.8333, 1.0, 0.1223], ["N", 0.6667, 0.1667, 0.1223], ["N", 0.8333, 0.5, 0.1223], ["N", 0.0, 0.8333, 0.1223], ["N", 1.0, 0.3333, 0.1223], ["Ga", 0.1667, 0.6667, 0.1634], ["Ga", 0.3333, 1.0, 0.1634], ["Ga", 0.1667, 0.1667, 0.1634], ["Ga", 0.3333, 0.5, 0.1634], ["Ga", 0.5, 0.8333, 0.1634], ["Ga", 0.5, 0.3333, 0.1634], ["Ga", 0.6667, 0.6667, 0.1634], ["Ga", 0.8333, 1.0, 0.1634], ["Ga", 0.6667, 0.1667, 0.1634], ["Ga", 0.8333, 0.5, 0.1634], ["Ga", 0.0, 0.8333, 0.1634], ["Ga", 1.0, 0.3333, 0.1634], ["N", 0.0, 0.5, 0.1768], ["N", 0.1667, 0.8333, 0.1768], ["N", 0.0, 0.0, 0.1768], ["N", 0.1667, 0.3333, 0.1768], ["N", 0.3333, 0.6667, 0.1768], ["N", 0.3333, 0.1667, 0.1768], ["N", 0.5, 0.5, 0.1768], ["N", 0.6667, 0.8333, 0.1768], ["N", 0.5, 0.0, 0.1768], ["N", 0.6667, 0.3333, 0.1768], ["N", 0.8333, 0.6667, 0.1768], ["N", 0.8333, 0.1667, 0.1768], ["Ga", 0.0, 0.5, 0.2178], ["Ga", 0.1667, 0.8333, 0.2178], ["Ga", 0.0, 0.0, 0.2178], ["Ga", 0.1667, 0.3333, 0.2178], ["Ga", 0.3333, 0.6667, 0.2178], ["Ga", 0.3333, 0.1667, 0.2178], ["Ga", 0.5, 0.5, 0.2178], ["Ga", 0.6667, 0.8333, 0.2178], ["Ga", 0.5, 0.0, 0.2178], ["Ga", 0.6667, 0.3333, 0.2178], ["Ga", 0.8333, 0.6667, 0.2178], ["Ga", 0.8333, 0.1667, 0.2178], ["N", 0.1667, 0.6667, 0.2312], ["N", 0.3333, 1.0, 0.2312], ["N", 0.1667, 0.1667, 0.2312], ["N", 0.3333, 0.5, 0.2312], ["N", 0.5, 0.8333, 0.2312], ["N", 0.5, 0.3333, 0.2312], ["N", 0.6667, 0.6667, 0.2312], ["N", 0.8333, 1.0, 0.2312], ["N", 0.6667, 0.1667, 0.2312], ["N", 0.8333, 0.5, 0.2312], ["N", 0.0, 0.8333, 0.2312], ["N", 1.0, 0.3333, 0.2312], ["H", 0.3333, 1.0, 0.2526], ["H", 0.1667, 0.1667, 0.2526], ["H", 0.3333, 0.5, 0.2526], ["H", 0.5, 0.8333, 0.2526], ["H", 0.6667, 0.6667, 0.2526], ["H", 0.6667, 0.1667, 0.2526], ["H", 0.8333, 0.5, 0.2526], ["H", 0.0, 0.8333, 0.2526], ["H", 1.0, 0.3333, 0.2526], ["O", 0.9447, 0.2482, 0.859], ["Al", 0.6573, 0.9961, 0.638], ["Al", 0.9209, 0.3381, 0.8874], ["Al", 0.0648, 0.6677, 0.6959], ["Al", 0.256, 0.365, 0.6473], ["O", 0.0303, 0.5017, 0.7116], ["O", 0.8973, 0.9129, 0.6766], ["Al", 0.7491, 0.8086, 0.6987], ["O", 0.671, 0.333, 0.8099], ["Al", 0.9704, 0.8336, 0.7374], ["O", 0.3343, 0.84, 0.8621], ["O", 0.264, 0.5535, 0.7577], ["Al", 0.0058, 0.0821, 0.6607], ["Al", 0.4876, 0.166, 0.6949], ["O", 0.9746, 0.4867, 0.8636], ["N", 0.9782, 0.4773, 0.9566], ["Si", 0.21, 0.1216, 0.8357], ["O", 0.9916, 0.783, 0.8585], ["Al", 0.1004, 0.6517, 0.9377], ["O", 0.1955, 0.1993, 0.666], ["Al", 0.3363, 0.5334, 0.9446], ["O", 0.3, 0.1939, 0.9156], ["Al", 0.528, 0.1979, 0.8261], ["N", 0.8988, 0.4007, 0.77], ["Al", 0.798, 0.3185, 0.9452], ["O", 0.6175, 0.147, 0.7141], ["N", 0.0419, 0.0136, 0.8252], ["N", 0.6626, 0.6677, 0.6706], ["N", 0.2016, 0.3548, 0.9587], ["O", 0.319, 0.1072, 0.716], ["Al", 0.5476, 0.0512, 0.7483], ["Al", 0.2071, 0.19, 0.9461], ["Si", 0.2542, 0.9397, 0.7291], ["O", 0.7811, 0.7459, 0.8249], ["O", 0.9912, 0.0006, 0.7398], ["O", 0.378, 0.1524, 0.6246], ["N", 0.2366, 0.9714, 0.7643], ["O", 0.8016, 0.1528, 0.6231], ["Al", 0.5611, 0.5501, 0.8972], ["N", 0.4455, 0.4772, 0.6357], ["Al", 0.5247, 0.6822, 0.6481], ["O", 0.253, 0.282, 0.8429], ["O", 0.9723, 0.1729, 0.768], ["N", 0.4621, 0.659, 0.9685], ["Al", 0.3544, 0.1541, 0.7756], ["O", 0.4967, 0.5099, 0.7358], ["O", 0.7463, 0.9529, 0.718], ["Al", 0.7476, 0.8875, 0.899], ["Si", 0.1366, 0.8275, 0.7839], ["O", 0.5272, 0.0383, 0.8198], ["Al", 0.9501, 0.2991, 0.6398], ["O", 0.6541, 0.0377, 0.8684], ["O", 0.6339, 0.9939, 0.6738], ["Al", 0.3556, 0.4607, 0.841], ["Al", 0.871, 0.3936, 0.7312], ["Al", 0.7244, 0.4026, 0.7768], ["O", 0.5168, 0.5654, 0.8616], ["O", 0.675, 0.7167, 0.9082], ["N", 0.7576, 0.2774, 0.9064], ["O", 0.4832, 0.8762, 0.7737], ["O", 0.3466, 0.6549, 0.6273], ["Al", 0.2707, 0.6295, 0.6606], ["O", 0.0399, 0.059, 0.9617], ["O", 0.1458, 0.7892, 0.9605], ["Si", 0.925, 0.8756, 0.8429], ["O", 0.8855, 0.2495, 0.7201], ["O", 0.7336, 0.4348, 0.7355], ["Al", 0.2886, 0.2389, 0.6986], ["N", 0.9389, 0.2015, 0.6723], ["N", 0.9522, 0.4659, 0.6299], ["Al", 0.0946, 0.5121, 0.7767], ["O", 0.2796, 0.2629, 0.7665], ["Al", 0.7635, 0.1071, 0.6981], ["Al", 0.8169, 0.8065, 0.6449], ["Al", 0.4977, 0.9205, 0.8472], ["O", 0.4469, 0.5593, 0.812], ["Al", 0.0628, 0.418, 0.8428], ["Al", 0.6193, 0.0793, 0.9033], ["Al", 0.0581, 0.3437, 0.6995], ["O", 0.1982, 0.4541, 0.6712], ["O", 0.5588, 0.3942, 0.913], ["N", 0.2443, 0.0403, 0.862], ["Al", 0.6675, 0.5524, 0.7393], ["O", 0.8609, 0.6787, 0.6268], ["O", 0.6096, 0.9205, 0.9155], ["Al", 0.3388, 0.7496, 0.7557], ["O", 0.9686, 0.9804, 0.6284], ["Al", 0.4783, 0.2434, 0.9367], ["Al", 0.11, 0.1756, 0.7498], ["Al", 0.9312, 0.6194, 0.8772], ["Al", 0.4208, 0.876, 0.687], ["O", 0.528, 0.2404, 0.8638], ["Al", 0.8165, 0.0776, 0.8491], ["O", 0.5058, 0.9971, 0.6228], ["O", 0.7129, 0.085, 0.7655], ["N", 0.1895, 0.3056, 0.7202], ["O", 0.0654, 0.3724, 0.9087], ["N", 0.6678, 0.836, 0.628], ["Al", 0.5751, 0.4715, 0.6619], ["O", 0.243, 0.614, 0.928], ["Si", 0.8606, 0.5397, 0.6447], ["O", 0.0307, 0.6602, 0.9065], ["O", 0.5203, 0.1863, 0.7643], ["O", 0.2307, 0.4994, 0.8597], ["N", 0.0964, 0.8139, 0.7182], ["Al", 0.799, 0.7423, 0.7876], ["O", 0.443, 0.7294, 0.6756], ["O", 0.7952, 0.1039, 0.8139], ["Al", 0.0416, 0.3529, 0.9464], ["O", 0.4731, 0.3228, 0.6865], ["O", 0.6926, 0.4275, 0.6458], ["Al", 0.5597, 0.8427, 0.9496], ["N", 0.8675, 0.1987, 0.9584], ["O", 0.5812, 0.8398, 0.8288], ["O", 0.7503, 0.8656, 0.7773], ["N", 0.405, 0.0209, 0.6712], ["O", 0.0782, 0.4184, 0.8074], ["O", 0.5004, 0.9497, 0.9633], ["O", 0.1123, 0.3112, 0.624], ["O", 0.9708, 0.7827, 0.7748], ["O", 0.7516, 0.5299, 0.877], ["Al", 0.2347, 0.5146, 0.8966], ["O", 0.7913, 0.7259, 0.7271], ["Al", 0.8768, 0.0407, 0.9483], ["Al", 0.5891, 0.6824, 0.8315], ["O", 0.3826, 0.5067, 0.9104], ["O", 0.6421, 0.3034, 0.9598], ["Al", 0.8276, 0.0049, 0.7525], ["O", 0.7105, 0.5654, 0.7762], ["O", 0.9183, 0.6079, 0.6748], ["O", 0.8899, 0.0309, 0.913], ["O", 0.4792, 0.1121, 0.9125], ["Si", 0.3679, 0.0109, 0.6375], ["Al", 0.8698, 0.2297, 0.7853], ["Al", 0.1968, 0.8674, 0.8515], ["N", 0.3837, 0.8914, 0.7265], ["O", 0.2228, 0.7324, 0.6783], ["O", 0.7298, 0.8911, 0.9638], ["O", 0.162, 0.8229, 0.8162], ["Al", 0.628, 0.9615, 0.7976], ["O", 0.3535, 0.1987, 0.9646], ["O", 0.2268, 0.8739, 0.6259], ["Al", 0.6595, 0.3595, 0.8877], ["Al", 0.3272, 0.4327, 0.7471], ["Al", 0.3692, 0.1403, 0.8873], ["O", 0.1656, 0.7, 0.7717], ["O", 0.3529, 0.1592, 0.8129], ["O", 0.8258, 0.9247, 0.8625]]}, "structure_after_r2scan": {"lattice_angstrom": [[9.567, 5.524, 0.0], [-9.567, 5.524, 0.0], [0.0, 0.0, 47.693]], "sites_fractional": [["Ga", 0.9902, 0.4924, 0.5907], ["Ga", 0.1663, 0.8326, 0.5889], ["Ga", 0.9926, 0.9956, 0.5903], ["Ga", 0.1536, 0.3263, 0.5859], ["Ga", 0.3257, 0.6612, 0.5892], ["Ga", 0.3313, 0.1585, 0.5883], ["Ga", 0.4813, 0.488, 0.5942], ["Ga", 0.6596, 0.8258, 0.5886], ["Ga", 0.4926, 0.9932, 0.584], ["Ga", 0.6602, 0.3326, 0.5862], ["Ga", 0.8303, 0.6649, 0.5874], ["Ga", 0.8227, 0.1584, 0.5847], ["N", 0.1578, 0.6598, 0.5761], ["N", 0.3284, 0.9953, 0.5723], ["N", 0.1625, 0.1604, 0.5761], ["N", 0.3251, 0.4933, 0.5754], ["N", 0.4933, 0.8251, 0.5739], ["N", 0.4941, 0.3329, 0.5762], ["N", 0.6558, 0.6546, 0.5767], ["N", 0.8277, 0.9932, 0.574], ["N", 0.6587, 0.1666, 0.5736], ["N", 0.8273, 0.4972, 0.5749], ["N", 0.9978, 0.8321, 0.5755], ["N", 0.989, 0.3288, 0.5736], ["Ga", 0.1658, 0.6659, 0.5349], ["Ga", 0.3321, 0.9993, 0.5328], ["Ga", 0.1658, 0.1649, 0.5345], ["Ga", 0.3337, 0.4999, 0.5346], ["Ga", 0.4992, 0.8312, 0.5335], ["Ga", 0.4988, 0.3345, 0.5345], ["Ga", 0.6642, 0.6641, 0.5351], ["Ga", 0.8331, 0.9982, 0.5337], ["Ga", 0.6658, 0.1672, 0.5328], ["Ga", 0.8336, 0.5002, 0.5338], ["Ga", 0.0006, 0.834, 0.5345], ["Ga", 0.9991, 0.334, 0.5333], ["N", 0.0, 0.5, 0.5204], ["N", 0.1667, 0.8333, 0.5204], ["N", 0.0, 0.0, 0.5204], ["N", 0.1667, 0.3333, 0.5204], ["N", 0.3333, 0.6667, 0.5204], ["N", 0.3333, 0.1667, 0.5204], ["N", 0.5, 0.5, 0.5204], ["N", 0.6667, 0.8333, 0.5204], ["N", 0.5, 0.0, 0.5204], ["N", 0.6667, 0.3333, 0.5204], ["N", 0.8333, 0.6667, 0.5204], ["N", 0.8333, 0.1667, 0.5204], ["Ga", 0.0, 0.5, 0.4794], ["Ga", 0.1667, 0.8333, 0.4794], ["Ga", 0.0, 0.0, 0.4794], ["Ga", 0.1667, 0.3333, 0.4794], ["Ga", 0.3333, 0.6667, 0.4794], ["Ga", 0.3333, 0.1667, 0.4794], ["Ga", 0.5, 0.5, 0.4794], ["Ga", 0.6667, 0.8333, 0.4794], ["Ga", 0.5, 0.0, 0.4794], ["Ga", 0.6667, 0.3333, 0.4794], ["Ga", 0.8333, 0.6667, 0.4794], ["Ga", 0.8333, 0.1667, 0.4794], ["N", 0.1667, 0.6667, 0.466], ["N", 0.3333, 1.0, 0.466], ["N", 0.1667, 0.1667, 0.466], ["N", 0.3333, 0.5, 0.466], ["N", 0.5, 0.8333, 0.466], ["N", 0.5, 0.3333, 0.466], ["N", 0.6667, 0.6667, 0.466], ["N", 0.8333, 1.0, 0.466], ["N", 0.6667, 0.1667, 0.466], ["N", 0.8333, 0.5, 0.466], ["N", 0.0, 0.8333, 0.466], ["N", 1.0, 0.3333, 0.466], ["Ga", 0.1667, 0.6667, 0.4249], ["Ga", 0.3333, 1.0, 0.4249], ["Ga", 0.1667, 0.1667, 0.4249], ["Ga", 0.3333, 0.5, 0.4249], ["Ga", 0.5, 0.8333, 0.4249], ["Ga", 0.5, 0.3333, 0.4249], ["Ga", 0.6667, 0.6667, 0.4249], ["Ga", 0.8333, 1.0, 0.4249], ["Ga", 0.6667, 0.1667, 0.4249], ["Ga", 0.8333, 0.5, 0.4249], ["Ga", 0.0, 0.8333, 0.4249], ["Ga", 1.0, 0.3333, 0.4249], ["N", 0.0, 0.5, 0.4115], ["N", 0.1667, 0.8333, 0.4115], ["N", 0.0, 0.0, 0.4115], ["N", 0.1667, 0.3333, 0.4115], ["N", 0.3333, 0.6667, 0.4115], ["N", 0.3333, 0.1667, 0.4115], ["N", 0.5, 0.5, 0.4115], ["N", 0.6667, 0.8333, 0.4115], ["N", 0.5, 0.0, 0.4115], ["N", 0.6667, 0.3333, 0.4115], ["N", 0.8333, 0.6667, 0.4115], ["N", 0.8333, 0.1667, 0.4115], ["Ga", 0.0, 0.5, 0.3705], ["Ga", 0.1667, 0.8333, 0.3705], ["Ga", 0.0, 0.0, 0.3705], ["Ga", 0.1667, 0.3333, 0.3705], ["Ga", 0.3333, 0.6667, 0.3705], ["Ga", 0.3333, 0.1667, 0.3705], ["Ga", 0.5, 0.5, 0.3705], ["Ga", 0.6667, 0.8333, 0.3705], ["Ga", 0.5, 0.0, 0.3705], ["Ga", 0.6667, 0.3333, 0.3705], ["Ga", 0.8333, 0.6667, 0.3705], ["Ga", 0.8333, 0.1667, 0.3705], ["N", 0.1667, 0.6667, 0.3571], ["N", 0.3333, 1.0, 0.3571], ["N", 0.1667, 0.1667, 0.3571], ["N", 0.3333, 0.5, 0.3571], ["N", 0.5, 0.8333, 0.3571], ["N", 0.5, 0.3333, 0.3571], ["N", 0.6667, 0.6667, 0.3571], ["N", 0.8333, 1.0, 0.3571], ["N", 0.6667, 0.1667, 0.3571], ["N", 0.8333, 0.5, 0.3571], ["N", 0.0, 0.8333, 0.3571], ["N", 1.0, 0.3333, 0.3571], ["H", 0.3333, 1.0, 0.3357], ["H", 0.1667, 0.1667, 0.3357], ["H", 0.3333, 0.5, 0.3357], ["H", 0.5, 0.8333, 0.3357], ["H", 0.6667, 0.6667, 0.3357], ["H", 0.6667, 0.1667, 0.3357], ["H", 0.8333, 0.5, 0.3357], ["H", 0.0, 0.8333, 0.3357], ["H", 1.0, 0.3333, 0.3357], ["Ga", 0.004, 0.5016, 0.9965], ["Ga", 0.1745, 0.8306, 0.9964], ["Ga", 0.0123, 0.0103, 0.0005], ["Ga", 0.1744, 0.338, 0.9999], ["Ga", 0.3519, 0.6727, 0.0003], ["Ga", 0.3424, 0.1737, 0.0026], ["Ga", 0.5003, 0.5238, 0.9997], ["Ga", 0.6803, 0.8467, 0.0019], ["Ga", 0.5043, 0.9974, 0.9993], ["Ga", 0.6616, 0.3324, 0.9991], ["Ga", 0.8415, 0.6713, 0.0059], ["Ga", 0.8409, 0.176, 0.9987], ["N", 0.1753, 0.6655, 0.0119], ["N", 0.3369, 0.0009, 0.0125], ["N", 0.1751, 0.1728, 0.0145], ["N", 0.3331, 0.5, 0.0159], ["N", 0.5116, 0.8386, 0.0159], ["N", 0.507, 0.3506, 0.0126], ["N", 0.6758, 0.6751, 0.0133], ["N", 0.8472, 0.0126, 0.0141], ["N", 0.6698, 0.1704, 0.0128], ["N", 0.8353, 0.5003, 0.012], ["N", 0.0089, 0.8394, 0.0124], ["N", 0.0069, 0.3394, 0.0133], ["Ga", 0.1679, 0.6657, 0.0531], ["Ga", 0.3337, 0.9988, 0.0537], ["Ga", 0.1676, 0.1684, 0.0548], ["Ga", 0.3324, 0.4995, 0.0554], ["Ga", 0.5005, 0.8339, 0.0553], ["Ga", 0.5015, 0.3365, 0.0541], ["Ga", 0.666, 0.6673, 0.0552], ["Ga", 0.8355, 0.0029, 0.0546], ["Ga", 0.667, 0.166, 0.0537], ["Ga", 0.8339, 0.4978, 0.0543], ["Ga", 0.0037, 0.8364, 0.0545], ["Ga", 0.0012, 0.3343, 0.0537], ["N", 0.0, 0.5, 0.0679], ["N", 0.1667, 0.8333, 0.0679], ["N", 0.0, 0.0, 0.0679], ["N", 0.1667, 0.3333, 0.0679], ["N", 0.3333, 0.6667, 0.0679], ["N", 0.3333, 0.1667, 0.0679], ["N", 0.5, 0.5, 0.0679], ["N", 0.6667, 0.8333, 0.0679], ["N", 0.5, 0.0, 0.0679], ["N", 0.6667, 0.3333, 0.0679], ["N", 0.8333, 0.6667, 0.0679], ["N", 0.8333, 0.1667, 0.0679], ["Ga", 0.0, 0.5, 0.1089], ["Ga", 0.1667, 0.8333, 0.1089], ["Ga", 0.0, 0.0, 0.1089], ["Ga", 0.1667, 0.3333, 0.1089], ["Ga", 0.3333, 0.6667, 0.1089], ["Ga", 0.3333, 0.1667, 0.1089], ["Ga", 0.5, 0.5, 0.1089], ["Ga", 0.6667, 0.8333, 0.1089], ["Ga", 0.5, 0.0, 0.1089], ["Ga", 0.6667, 0.3333, 0.1089], ["Ga", 0.8333, 0.6667, 0.1089], ["Ga", 0.8333, 0.1667, 0.1089], ["N", 0.1667, 0.6667, 0.1223], ["N", 0.3333, 1.0, 0.1223], ["N", 0.1667, 0.1667, 0.1223], ["N", 0.3333, 0.5, 0.1223], ["N", 0.5, 0.8333, 0.1223], ["N", 0.5, 0.3333, 0.1223], ["N", 0.6667, 0.6667, 0.1223], ["N", 0.8333, 1.0, 0.1223], ["N", 0.6667, 0.1667, 0.1223], ["N", 0.8333, 0.5, 0.1223], ["N", 0.0, 0.8333, 0.1223], ["N", 1.0, 0.3333, 0.1223], ["Ga", 0.1667, 0.6667, 0.1634], ["Ga", 0.3333, 1.0, 0.1634], ["Ga", 0.1667, 0.1667, 0.1634], ["Ga", 0.3333, 0.5, 0.1634], ["Ga", 0.5, 0.8333, 0.1634], ["Ga", 0.5, 0.3333, 0.1634], ["Ga", 0.6667, 0.6667, 0.1634], ["Ga", 0.8333, 1.0, 0.1634], ["Ga", 0.6667, 0.1667, 0.1634], ["Ga", 0.8333, 0.5, 0.1634], ["Ga", 0.0, 0.8333, 0.1634], ["Ga", 1.0, 0.3333, 0.1634], ["N", 0.0, 0.5, 0.1768], ["N", 0.1667, 0.8333, 0.1768], ["N", 0.0, 0.0, 0.1768], ["N", 0.1667, 0.3333, 0.1768], ["N", 0.3333, 0.6667, 0.1768], ["N", 0.3333, 0.1667, 0.1768], ["N", 0.5, 0.5, 0.1768], ["N", 0.6667, 0.8333, 0.1768], ["N", 0.5, 0.0, 0.1768], ["N", 0.6667, 0.3333, 0.1768], ["N", 0.8333, 0.6667, 0.1768], ["N", 0.8333, 0.1667, 0.1768], ["Ga", 0.0, 0.5, 0.2178], ["Ga", 0.1667, 0.8333, 0.2178], ["Ga", 0.0, 0.0, 0.2178], ["Ga", 0.1667, 0.3333, 0.2178], ["Ga", 0.3333, 0.6667, 0.2178], ["Ga", 0.3333, 0.1667, 0.2178], ["Ga", 0.5, 0.5, 0.2178], ["Ga", 0.6667, 0.8333, 0.2178], ["Ga", 0.5, 0.0, 0.2178], ["Ga", 0.6667, 0.3333, 0.2178], ["Ga", 0.8333, 0.6667, 0.2178], ["Ga", 0.8333, 0.1667, 0.2178], ["N", 0.1667, 0.6667, 0.2312], ["N", 0.3333, 1.0, 0.2312], ["N", 0.1667, 0.1667, 0.2312], ["N", 0.3333, 0.5, 0.2312], ["N", 0.5, 0.8333, 0.2312], ["N", 0.5, 0.3333, 0.2312], ["N", 0.6667, 0.6667, 0.2312], ["N", 0.8333, 1.0, 0.2312], ["N", 0.6667, 0.1667, 0.2312], ["N", 0.8333, 0.5, 0.2312], ["N", 0.0, 0.8333, 0.2312], ["N", 1.0, 0.3333, 0.2312], ["H", 0.3333, 1.0, 0.2526], ["H", 0.1667, 0.1667, 0.2526], ["H", 0.3333, 0.5, 0.2526], ["H", 0.5, 0.8333, 0.2526], ["H", 0.6667, 0.6667, 0.2526], ["H", 0.6667, 0.1667, 0.2526], ["H", 0.8333, 0.5, 0.2526], ["H", 0.0, 0.8333, 0.2526], ["H", 1.0, 0.3333, 0.2526], ["O", 0.9326, 0.2353, 0.8587], ["Al", 0.6491, 0.9875, 0.6383], ["Al", 0.9097, 0.324, 0.8872], ["Al", 0.0479, 0.6505, 0.6957], ["Al", 0.2448, 0.3531, 0.6476], ["O", 0.0162, 0.4867, 0.7119], ["O", 0.8838, 0.9009, 0.6767], ["Al", 0.7352, 0.7938, 0.6987], ["O", 0.6534, 0.3187, 0.8096], ["Al", 0.9551, 0.8186, 0.7375], ["O", 0.3193, 0.8211, 0.8619], ["O", 0.2502, 0.5391, 0.7573], ["Al", 0.994, 0.0704, 0.6612], ["Al", 0.4728, 0.1503, 0.6953], ["O", 0.9644, 0.4747, 0.8641], ["N", 0.9696, 0.4692, 0.9567], ["Si", 0.1956, 0.106, 0.836], ["O", 0.977, 0.7684, 0.8586], ["Al", 0.0902, 0.6433, 0.9374], ["O", 0.1841, 0.1873, 0.6662], ["Al", 0.3291, 0.5281, 0.9443], ["O", 0.2894, 0.1822, 0.9155], ["Al", 0.5114, 0.1815, 0.8257], ["N", 0.8872, 0.3862, 0.771], ["Al", 0.7887, 0.3089, 0.9448], ["O", 0.6022, 0.13, 0.7141], ["N", 0.0276, 0.0, 0.8254], ["N", 0.6514, 0.6543, 0.6701], ["N", 0.1953, 0.3498, 0.9589], ["O", 0.3032, 0.0918, 0.7155], ["Al", 0.5291, 0.0323, 0.7483], ["Al", 0.2002, 0.185, 0.9457], ["Si", 0.2363, 0.9235, 0.7289], ["O", 0.7675, 0.7329, 0.8251], ["O", 0.9748, 0.9851, 0.7398], ["O", 0.3736, 0.1455, 0.6246], ["N", 0.2158, 0.9544, 0.7638], ["O", 0.7936, 0.1439, 0.6232], ["Al", 0.5521, 0.5384, 0.8969], ["N", 0.434, 0.467, 0.6353], ["Al", 0.5142, 0.6719, 0.6484], ["O", 0.2412, 0.2669, 0.8436], ["O", 0.9563, 0.1573, 0.7681], ["N", 0.455, 0.6532, 0.9683], ["Al", 0.3362, 0.1359, 0.7756], ["O", 0.4813, 0.491, 0.7357], ["O", 0.7309, 0.937, 0.718], ["Al", 0.7359, 0.8745, 0.8988], ["Si", 0.1199, 0.8112, 0.7838], ["O", 0.5113, 0.0222, 0.8198], ["Al", 0.9418, 0.2894, 0.6401], ["O", 0.6413, 0.0245, 0.8681], ["O", 0.6241, 0.9824, 0.6736], ["Al", 0.3432, 0.445, 0.8409], ["Al", 0.8582, 0.3789, 0.7321], ["Al", 0.7198, 0.3982, 0.7779], ["O", 0.5049, 0.5514, 0.8617], ["O", 0.6654, 0.7044, 0.9087], ["N", 0.7462, 0.2649, 0.9063], ["O", 0.4677, 0.8582, 0.7735], ["O", 0.3365, 0.6475, 0.6272], ["Al", 0.258, 0.6166, 0.6604], ["O", 0.0335, 0.0538, 0.9615], ["O", 0.1377, 0.7805, 0.9606], ["Si", 0.9118, 0.8622, 0.8431], ["O", 0.8713, 0.2345, 0.7205], ["O", 0.722, 0.4215, 0.7367], ["Al", 0.2767, 0.2266, 0.6989], ["N", 0.9278, 0.1906, 0.6725], ["N", 0.9427, 0.4558, 0.6294], ["Al", 0.0834, 0.4983, 0.7772], ["O", 0.2634, 0.2466, 0.7666], ["Al", 0.7493, 0.0932, 0.6984], ["Al", 0.8058, 0.7963, 0.645], ["Al", 0.4832, 0.905, 0.847], ["O", 0.4365, 0.541, 0.8118], ["Al", 0.0537, 0.4068, 0.843], ["Al", 0.6069, 0.0666, 0.9028], ["Al", 0.0446, 0.3303, 0.7], ["O", 0.1861, 0.4418, 0.6711], ["O", 0.5493, 0.3834, 0.9131], ["N", 0.2297, 0.0238, 0.8622], ["Al", 0.6529, 0.537, 0.7398], ["O", 0.8566, 0.6727, 0.627], ["O", 0.5983, 0.9087, 0.9154], ["Al", 0.3221, 0.7337, 0.7557], ["O", 0.9586, 0.9717, 0.6285], ["Al", 0.4681, 0.2323, 0.9362], ["Al", 0.0942, 0.1601, 0.75], ["Al", 0.9183, 0.606, 0.8771], ["Al", 0.4021, 0.8598, 0.6872], ["O", 0.5146, 0.2259, 0.8637], ["Al", 0.8041, 0.0644, 0.8487], ["O", 0.4988, 0.9898, 0.6229], ["O", 0.6959, 0.0673, 0.7652], ["N", 0.1752, 0.2911, 0.7203], ["O", 0.0548, 0.3607, 0.9087], ["N", 0.6583, 0.8264, 0.6281], ["Al", 0.5631, 0.4579, 0.6609], ["O", 0.2314, 0.6035, 0.9278], ["Si", 0.8498, 0.5289, 0.6438], ["O", 0.014, 0.6489, 0.907], ["O", 0.4969, 0.1611, 0.7639], ["O", 0.2208, 0.4855, 0.8601], ["N", 0.0788, 0.799, 0.7173], ["Al", 0.7854, 0.7305, 0.7879], ["O", 0.4295, 0.717, 0.6757], ["O", 0.7787, 0.0882, 0.8136], ["Al", 0.0343, 0.3464, 0.9463], ["O", 0.4621, 0.3089, 0.6859], ["O", 0.6798, 0.4183, 0.6416], ["Al", 0.5521, 0.8359, 0.9497], ["N", 0.8608, 0.1914, 0.9583], ["O", 0.5658, 0.8229, 0.8288], ["O", 0.7343, 0.852, 0.7778], ["N", 0.3914, 0.0067, 0.6713], ["O", 0.0811, 0.4177, 0.8082], ["O", 0.4947, 0.9441, 0.9635], ["O", 0.1035, 0.3028, 0.6237], ["O", 0.9541, 0.7664, 0.7748], ["O", 0.7387, 0.5162, 0.877], ["Al", 0.2245, 0.5027, 0.8966], ["O", 0.7755, 0.7103, 0.7271], ["Al", 0.8691, 0.0329, 0.948], ["Al", 0.5754, 0.6664, 0.8314], ["O", 0.3737, 0.4974, 0.9105], ["O", 0.6339, 0.2942, 0.9599], ["Al", 0.8124, 0.9892, 0.7523], ["O", 0.6967, 0.5537, 0.7768], ["O", 0.8975, 0.5838, 0.675], ["O", 0.8772, 0.0186, 0.913], ["O", 0.4677, 0.0997, 0.9125], ["Si", 0.3604, 0.0023, 0.6376], ["Al", 0.8484, 0.2095, 0.7846], ["Al", 0.1839, 0.8521, 0.8513], ["N", 0.3651, 0.8743, 0.7264], ["O", 0.2051, 0.7166, 0.6776], ["O", 0.7225, 0.8849, 0.9639], ["O", 0.1455, 0.8069, 0.8161], ["Al", 0.6128, 0.9422, 0.7972], ["O", 0.3468, 0.195, 0.9645], ["O", 0.2196, 0.8673, 0.6254], ["Al", 0.6463, 0.3456, 0.8873], ["Al", 0.3125, 0.417, 0.7474], ["Al", 0.3556, 0.1256, 0.887], ["O", 0.1493, 0.6843, 0.7715], ["O", 0.3362, 0.1417, 0.813], ["O", 0.8118, 0.9111, 0.8627]]}, "definitions": "The barrier for holes is the channel's valence edge less the insulator's, and that for electrons is the insulator's conduction edge less the channel's. By our own rule, the glass's valence edge passes over one filled level for every 20 anions, which in oxides usually puts it 0.2 to 0.7 eV under the highest, and with nitrogen can put it further. Its conduction edge passes over up to as many empty levels that are spread over fewer than ten atoms.", "run_times": ["r²SCAN and HSE06 on the channel's crystal (4 atoms): 11 s on 16 vCPUs (Intel Xeon).", "melt, quench and vibrations of the glass with PET-MAD, 6 runs (125 atoms): 1,931 to 3,127 s each on 4 vCPUs (AMD EPYC).", "r²SCAN relaxation of the glass in the DFT code, 6 runs (125 atoms): 85 to 412 s each on 16 vCPUs (AMD EPYC, Intel Xeon).", "levels of the glass in the DFT code, once with HSE06 and twice with dielectric-dependent PBE0, 6 runs (125 atoms): 119 to 422 s each on 16 vCPUs (AMD EPYC, Intel Xeon).", "melt and quench of the insulator on the channel with PET-MAD, 10 runs (316 atoms): 1,594 to 2,667 s each on 16 vCPUs (AMD EPYC).", "r²SCAN relaxation of the stack in the DFT code, 10 runs (406 atoms): 342 to 750 s each on 16 vCPUs (AMD EPYC, Intel Xeon)."]}